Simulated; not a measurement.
{"formula": "CaAlSiO4F", "space_group": "C2/c", "property": "point defect", "of": {"defect": "La on Ca's site"}, "method": {"name": "r²SCAN supercell at one k-point, searched from several starting structures in PBEsol, corrected for its size, and set against HSE06's band edges", "program": "VASP 6.6.1, with our DFT code for the band edges and the permittivity, and pydefect 0.10.1 for the correction", "known_error": "Twenty donors' levels were 0.15 eV from measured ones on average, but the seven deeper than 0.1 eV were 0.4 off and the worst 1.4; formation energies were 0.5 eV off for Schottky and Frenkel pairs, nearly all in halides, and a like calculation of neutral oxygen vacancies was 0.8 eV off."}, "notes": ["Charges from +1 to −1 were calculated, in a supercell of 80 atoms whose images lie 9.8 Å apart. There, at one mean-value k-point, away from Γ, VASP relaxed ten defect structures with PBEsol, and then, with r²SCAN, the best at each charge that the defect held. A relaxation stops, often at its first step in the second functional, once it is predicted to gain under 4 meV more in the first or 8 meV in the second, and that gain is counted. One that runs out of steps may have up to 50 meV left. The size correction (after Kumagai and Oba) uses a static permittivity of 7.2 to 12.4 by axis.", "The remaining notes are on the crystal's structure and ground state.", "The gap in r²SCAN is typically 20 to 30% too narrow, by our tests."], "caution": "Some of these results are doubtful; see the notes after them.", "values": {"host_band_gap_eV": 7.27, "stable_charges": [1, 0], "further_charges_may_be_stable": true, "transition_levels": [{"charges": "+1/0", "above_valence_band_eV": null, "below_conduction_band_eV": null}], "formation_energy_with_fermi_level_at_valence_band_top_eV": {"+1": -3.71, "0": null, "-1": 9.82}, "formation_energy_with_fermi_level_in_mid_gap_eV": -0.08, "growth_for_these_energies": {"favours_the_defect": "most", "chemical_potentials_from_elements_at_0_K_eV": {"La": -3.28, "Ca": -2.9}, "in_equilibrium_with": ["elemental Si", "solid Al₂SiO₅ from the Materials Project", "solid Ca₃Al₂Si₃O₁₂ from the Materials Project", "solid Al₂O₃ from the Materials Project", "solid LaF₃ from the Materials Project"]}, "unpaired_electrons": {"+1": 0, "0": 1}}, "structure": {"cell": {"a": 6.445, "b": 8.503, "c": 6.923, "beta": 114.81}, "sites": [["Ca", "4e", 0, 0.3356, 0.25], ["Al", "4a", 0, 0, 0], ["Si", "4e", 0, 0.6855, 0.25], ["O", "8f", 0.0981, 0.2054, 0.6113], ["O", "8f", 0.196, 0.4345, 0.9075], ["F", "4e", 0, 0.0676, 0.25]], "relaxed_in": "r²SCAN", "starting_structure": "a measured one from the Crystallography Open Database"}, "ground_state": {"method": "r²SCAN", "program": "our DFT code", "energy_above_hull_meV_per_atom": 0, "magnetic_order": "none"}, "notes_on_the_results": {"notes": ["Aligned by the mean electrostatic potential, HSE06's valence-band top lies 0.85 eV below r²SCAN's, and its conduction-band bottom 0.23 eV above r²SCAN's, whose gap is 6.18 eV with the supercell's settings. Unless it is said below, a deep level stays put while those edges move, so its depth changes by that edge's shift.", "It isn't known whether the defect can turn negative.", "At a charge of +1, it has 6 O at 2.38 to 2.56 Å and 1 F at 2.39 Å, where Ca had 1 F at 2.28 Å and 6 O at 2.33 to 2.56 Å. At a charge of 0 the defect has the localised electron. 99% of its orbital is on one La. The La's 8 bonds to O, of 2.38 to 3.16 Å, lengthen by between 0.04 and 0.12 Å, and its bond to F, of 2.39 Å, lengthens by 0.05 Å.", "The following capture's numbers are only for information, and aren't settled, since the energy of one of its two charges isn't. At a charge of 0 the defect can capture a hole from the valence-band top, which frees 5.33 eV. The atoms then move, by 1.6 amu^½ Å in mass-weighted distance, and give 1.11 eV to phonons, so the emission peaks at 4.22 eV. Of that relaxation, 0.49 eV is the correction for the cell's size, mostly for the ions' polarisation beyond it. The motion and its forces are only those within the cell. By the forces that set off that motion, the phonons' mean energy is 72 meV, and so the Huang–Rhys factor is 15. That makes the band 0.67 eV wide at half its height in the cold, and 0.71 eV at 300 K. The two states' parabolas cross 4.0 eV up, which is the classical barrier to capture without light. Any error in HSE06's gap passes into these energies.", "Where La has a partly filled d or f shell, its levels are less sure, since r²SCAN misplaces such a shell. At a charge of −1 the extra electrons spread widely from each of the search's usual starting structures that settled in PBEsol, whose conduction band lies too low. So four distorted starting structures were relaxed again at a k-point where that band lies 0.65 eV higher. The lowest structure that kept those electrons localised was relaxed in r²SCAN at the usual k-point, and kept them there too.", "At a charge of 0 the electron settles on La, whose empty 4f levels r²SCAN puts too low, so that charge's energy and levels aren't settled.", "These numbers aren't settled, and are only for information. With the Fermi level at the valence-band top, the formation energy came out at 1.62 eV at a charge of 0. A localised carrier's energy is from an orbital of the distorted cell without it, and moves with its band edge from r²SCAN to HSE06. Counted from the valence-band top, the runs put the level (+1/0) at 5.33 eV.", "F₂ and O₂ are taken as no richer than at 1000 K and 1 bar, and all else is at 0 K. With the Fermi level less than 3.71 eV above the valence-band top its energy is below zero, so it would form until it had pushed the Fermi level back.", "Only the nearest neighbours are listed, so longer bonds may be left out. HSE06 often makes so wide a gap too narrow, by a few tenths of an eV or, in the widest, by over 2 eV, so levels may lie further from one edge or both than is given, and one just inside the true gap may be missed. The edges' error also passes into the formation energies of charged states, and of those with a shallow or localised carrier."]}, "run_times": {"this_property": ["Our DFT code, r²SCAN single point (16 atoms, 63 k-points): 8 s on 4 vCPUs (AMD EPYC).", "Our DFT code, HSE06 single point (16 atoms, 30 k-points): 19 s on 16 vCPUs (AMD EPYC).", "Our DFT code, r²SCAN single point with band energies (16 atoms, 135 k-points, bands at 4 k-points): 17 s on 4 vCPUs (AMD EPYC).", "Our DFT code, r²SCAN DFPT Γ-point phonons, permittivity and Born charges with their ground state (16 atoms, 63 k-points, further k-points of its own for the field's response): 32 s on 16 vCPUs (AMD EPYC).", "pydefect, finite-size charge corrections, 16 runs: 1 to 5 s each on 4 vCPUs, summing to 40 s.", "Its runs, timed or not, include those on the perfect crystal, and any on an element, but not those behind its hull of competing phases."]}}